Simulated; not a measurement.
{"formula": "Ca3Ni2Sn2", "space_group": "Pbcm", "property": "electric field gradients and quadrupole couplings", "method": {"name": "r²SCAN", "program": "our DFT code", "known_error": "In our tests on 74 crystals, 83 quadrupole couplings of various elements lay typically 10% from the measured ones, and within 25% four times in five, though small ones can be far off."}, "notes": ["The gradients are for atoms at rest. Vzz is the tensor's principal value of largest size. A coupling is the size of eQVzz/h, for the isotope's tabulated quadrupole moment Q (Stone, IAEA, INDC(NDS)-0833, 2021). A site's number counts its element's sites in the structure's order.", "Spin–orbit coupling is left out, which can move the gradients at and beside Sn. In our tests it moved some heavy elements' by next to nothing, and Bi's in Bi₂Se₃ by over half.", "The gradient at Ni is less sure than the known error says. In our repeats of gradients over 0.3 × 10²¹ V/m² that passed our other checks, our DFT code's and VASP's sizes differed by over a quarter at 17 of 48 sites of Ni and 12 of 44 of Ir, against 4% of all others."], "caution": "Some of these results are doubtful; see the notes after them.", "values": {"sites": {"Ca1": {"Vzz_1e21_V_per_m2": -1.77, "asymmetry": 0.82, "Vzz_axis": "at 23° to its shortest bond (to Sn)", "isotope": "43Ca", "quadrupole_coupling_size_MHz": 1.74, "highest_NQR_line_MHz": 0.347}, "Ca2": {"Vzz_1e21_V_per_m2": -2.75, "asymmetry": 0.86, "Vzz_axis": "at 29° to its shortest bond (to Ni)", "isotope": "43Ca", "quadrupole_coupling_size_MHz": 2.72, "highest_NQR_line_MHz": 0.536}, "Ni": {"Vzz_1e21_V_per_m2": 3.55, "asymmetry": 0.62, "isotope": "61Ni", "quadrupole_coupling_size_MHz": 13.9, "highest_NQR_line_MHz": 7.4}, "Sn1": {"Vzz_1e21_V_per_m2": -8.1, "asymmetry": 0.36}, "Sn2": {"Vzz_1e21_V_per_m2": -2.55, "asymmetry": 0.07}}}, "structure": {"cell": {"a": 5.781, "b": 8.444, "c": 13.343}, "sites": [["Ca", "4d", 0.1545, 0.2454, 0.25], ["Ca", "8e", 0.3508, 0.6064, 0.5995], ["Ni", "8e", 0.1117, 0.5272, 0.0829], ["Sn", "4c", 0.1341, 0.25, 0], ["Sn", "4d", 0.3282, 0.5922, 0.25]], "relaxed_in": "r²SCAN", "starting_structure": "a calculated one from the Alexandria database"}, "ground_state": {"method": "r²SCAN", "program": "our DFT code", "energy_above_hull_meV_per_atom": 11, "magnetic_order": "none"}, "notes_on_the_results": {"notes": ["At Ni, Sn1 and Sn2, a coarser mesh of k-points may change the gradient by up to a quarter, or by 0.04 × 10²¹ V/m² where it is small.", "Where the asymmetry is near 1, Vzz's sign and axis say little."]}, "run_times": {"this_property": ["Our DFT code, r²SCAN single point with electric field gradients, 2 runs (28 atoms): 42 s (105 k-points) and 53 s (168 k-points) on 16 vCPUs (Intel Xeon)."]}}